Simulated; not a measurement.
{"formula": "Na3VOS3", "space_group": "Cmc2_1", "property": "piezoelectric response", "method": {"name": "r²SCAN, from the Berry phases and stresses of strained cells, the Born charges and the vibrations at Γ, at 0 K", "program": "dft", "known_error": "In our tests of r²SCAN on three crystals like wurtzite, d₃₃ was 2 to 20% from the measured one, and a soft crystal's coefficients, or those whose electrons' and atoms' parts largely cancel, can be much further off."}, "notes": ["The coefficients are the independent ones of one domain, in Voigt's notation, with x along a and y in the plane of a and b. e is for a held strain, and d for a free crystal. Both change sign in the inverted crystal.", "The remaining notes are on the crystal's structure and ground state.", "In our tests on thirteen oxides of pentavalent V, the gap in r²SCAN was from 13% narrower than the measured one to 30% wider, and more often wider."], "structure": {"cell": {"a": 9.652, "b": 11.871, "c": 5.87}, "sites": [["Na", "4a", 0, 0.1186, 0], ["Na", "8b", 0.2065, 0.3794, 0.02], ["V", "4a", 0, 0.2965, 0.419], ["O", "4a", 0, 0.3014, 0.1374], ["S", "4a", 0, 0.1187, 0.5158], ["S", "8b", 0.1895, 0.376, 0.5344]], "relaxed_in": "r²SCAN", "starting_structure": "a measured one from the Crystallography Open Database"}, "values": {"largest_longitudinal_e_C_per_m2": 0.22, "largest_longitudinal_d_pC_per_N": 6.3, "largest_shear_d_pC_per_N": 10.4, "size_of_hydrostatic_d_pC_per_N": 0.6, "largest_longitudinal_g_mV_m_per_N": 113, "largest_thickness_coupling_k2_percent": 1.7, "largest_shear_thickness_coupling_k2_percent": 2.1, "largest_clamped_film_e31f_C_per_m2": 0.21, "largest_harvesting_figure_GPa": 0.65, "e_C_per_m2": {"e15": 0.07, "e24": 0.13, "e31": 0.11, "e32": 0.09, "e33": -0.22}, "d_pC_per_N": {"d15": 4.4, "d24": 10.4, "d31": 2.9, "d32": 2.7, "d33": -6.3}, "elastic_constants_GPa": {"C11": 60.5, "C12": 17.7, "C13": 19.1, "C22": 53.3, "C23": 17.0, "C33": 51.4, "C44": 12.3, "C55": 15.0, "C66": 8.8}}, "ground_state": {"method": "r²SCAN", "program": "dft", "energy_above_hull_meV_per_atom": 0, "magnetic_order": "none"}, "notes_on_the_results": {"notes": ["The longitudinal e is largest in size along c, at −0.22 C/m². Of that, +0.33 comes from the electrons with the atoms held, and −0.55 from the atoms' shifts, to which the vibration at 888 cm⁻¹ (75% O and 25% V, by kinetic energy) gives −0.38.", "A plate's most nearly longitudinal thickness vibration has a coupling k² of up to 1.7%, with the plate's normal along c. Along it, the static permittivity with the cell held is 6.0, and the stiffness against stretching is 51 GPa. A shear thickness vibration's k² is up to 2.1%, with the normal along (x, y, z) = (0.00, 0.49, 0.87). Its motion is along (x, y, z) = (0.00, 0.90, −0.43), with an e of 0.14 C/m² in size and a stiffness at zero field of 16.2 GPa. The static permittivity along that normal is 6.7.", "In a film that its substrate holds in the plane, the transverse coefficient e₃₁,f, which is the charge on its faces for a stretch in the plane, is up to 0.21 C/m² in size, with the film's normal along (x, y, z) = (0.00, 0.88, 0.48). With that normal, e₃₁,f is −0.21 C/m² for a stretch along (x, y, z) = (0.00, −0.48, 0.88), against +0.01 for one across that. Of the −0.21, +0.25 comes from the electrons with the atoms held, and −0.46 from the atoms' shifts. The harvesting figure e₃₁,f²/ε is up to 0.65 GPa, with the normal along c, where e₃₁,f is 0.19 C/m² in size and the film's relative permittivity is 6.1.", "In size, the largest longitudinal d is 6.3 pC/N, along c. The largest voltage coefficient g of a plate with electrodes on its faces, which is d over the free crystal's permittivity, both along its normal, is 113 mV m/N, along c. The largest shear coefficient of any cut is 10.4 pC/N in size, with the field along b, and the shear in a plane that contains the field. The hydrostatic coefficient, which is the polarisation that an equal pressure on all sides gives, is 0.6 pC/N in size. For a field along the polar axis, in whichever sense gives the larger result, the least of the three principal strain coefficients is −2.9 pC/N."]}, "run_times": {"this_property": ["r²SCAN DFPT Γ-point phonons, permittivity and Born charges with their ground state (16 atoms, 48 k-points, further k-points of its own for the field's response): 50 s on 16 vCPUs (AMD EPYC).", "r²SCAN single point with Berry-phase polarisation, 7 runs (16 atoms, 80 k-points): 26 to 32 s each on 4 vCPUs (AMD EPYC), summing to 3.5 min.", "Together these used 27 vCPU-minutes."]}}